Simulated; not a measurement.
{"formula": "LiMn5Br12", "space_group": "C2/m", "property": "band gap", "method": {"name": "HSE06, without phonons or spin–orbit coupling", "program": "The DFT code, with its own PAW data", "known_error": "We have no test on such magnets, and in our tests on 44 magnetic insulators of 3d metals HSE06 missed the measured gap by 0.7 eV on average."}, "notes": ["HSE06 can hold up moments and open a false gap in a compound that is really a metal, as many with one d electron or a mixed valence are.", "The remaining notes are on the crystal's structure and ground state.", "r²SCAN+U+rVV10 can choose the wrong magnetic order, or give one to a crystal that really has none."], "caution": "The crystal's structure or ground state is in some doubt; see the notes after the results.", "values": {"band_gap_eV": 0.17, "gap_type": null, "least_direct_gap_eV": null, "sizes_of_the_largest_moments_within_atomic_spheres_μB": {"Mn": 4.66}}, "structure": {"cell": {"a": 6.582, "b": 11.571, "c": 12.607, "beta": 80.89}, "sites": [["Li", "2a", 0, 0, 0], ["Mn", "2d", 0, 0.5, 0.5], ["Mn", "4g", 0, 0.3365, 0], ["Mn", "4h", 0, 0.1665, 0.5], ["Br", "4i", 0.1287, 0, 0.6232], ["Br", "4i", 0.2985, 0, 0.1211], ["Br", "8j", 0.1287, 0.3333, 0.6226], ["Br", "8j", 0.2161, 0.1707, 0.881]], "relaxed_in": "r²SCAN+U+rVV10 (U = 1.7 eV on Mn)", "starting_structure": "a guess, made by putting other elements into another crystal's structure, and relaxing or resizing it with learned potentials"}, "ground_state": {"method": "r²SCAN+U+rVV10", "program": "dft", "energy_above_hull_meV_per_atom": 16, "band_gap_eV": 0.0, "magnetic_order": "ferromagnetic", "kind_of_order_is_decided_in_this_method": false}, "notes_on_the_results": {"notes": ["By itself the majority spin has a gap of 0.17 eV, and the minority spin one of 4.53.", "The band edges were sought over the whole zone, but the least direct gap wasn't.", "HSE06's state is the lowest that the DFT code found in a search among other orbitals, spin states and valences, in the ground state's cell and magnetic order.", "It lies 0.4 meV per atom below the state that HSE06 reaches without a search, which over the whole zone has no gap, or one under 0.05 eV.", "So the result hangs on a very small difference in energy.", "Atoms of Mn whose moments are alike in size in r²SCAN+U+rVV10, at about 4.34 μB, have from 4.33 to 4.55 μB in it.", "Its electrons have less symmetry than the structure, which wasn't relaxed in that state.", "A distortion would probably widen the gap.", "The search can miss a lower state, and doesn't try orders of the charges or orbitals that need a larger cell.", "The gap is from a k-mesh of 32 points, and is 4% wider on one of 108.", "The remaining notes are on the crystal's structure and ground state.", "The magnetic order is undecided, since the lowest states are too close to rank with confidence.", "The ground state's Fermi level lies about 0.2 eV below a gap of about 3.1 eV, with 1 hole between them for every 18 atoms.", "The crystal comes out as a metal with its U, which suits insulators: a U favours moments, and an order of charges or orbitals that would open a gap can be missed."]}, "run_times": {"this_property": ["HSE06 single point (18 atoms, 32 k-points, spin-polarised): 71 s on 16 vCPUs (Intel Xeon).", "HSE06 search for a lower state of the electrons (18 atoms, 32 k-points, spin-polarised): 23 min on 16 vCPUs (Intel Xeon).", "HSE06 single point with a search for the band edges (18 atoms, 32 k-points, spin-polarised): 95 s on 16 vCPUs (Intel Xeon).", "HSE06 single point with a search for the band edges, on a denser k-mesh (18 atoms, 108 k-points, spin-polarised): 4.5 min on 16 vCPUs (Intel Xeon).", "HSE06 single point, repeated for the band edges of the state without a search (18 atoms, 32 k-points, spin-polarised): 2.3 min on 16 vCPUs (Intel Xeon).", "HSE06 single point for the band edges of the state without a search (18 atoms, 32 k-points, spin-polarised): 44 s on 16 vCPUs (Intel Xeon).", "Together these used 8.9 vCPU-hours."]}}